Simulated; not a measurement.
{"formula": "KYCdSe3", "space_group": "Cmcm", "property": "refractive index and optical absorption", "method": {"name": "r²SCAN+rVV10 by independent particles, moved to HSE06's gap, without excitons, local fields, phonons or spin–orbit coupling", "program": "dft", "known_error": "In our tests on 54 crystals with direct gaps over 1.2 eV, it missed the refractive index measured below the gap by 3% on average, while Abbe numbers were about a quarter too high, and absorption near the edge was often only half the measured."}, "notes": ["The onsets share the error of HSE06's gap. In our tests on 150 semiconductors to which it gave 1 to 4 eV, HSE06 missed the measured gap by 0.3 eV on average, and was up to about 1 eV too narrow in ionic ones.", "The remaining notes are on the crystal's structure and ground state.", "The gap in r²SCAN+rVV10 is typically 20 to 30% too narrow, by our tests."], "caution": "Some of these results are doubtful; see the notes after them.", "structure": {"cell": {"a": 4.215, "b": 14.544, "c": 11.045}, "sites": [["K", "4c", 0, 0.2526, 0.25], ["Y", "4a", 0, 0, 0], ["Cd", "4c", 0, 0.5391, 0.25], ["Se", "4c", 0, 0.9275, 0.25], ["Se", "8f", 0, 0.369, 0.5496]], "relaxed_in": "r²SCAN+rVV10", "starting_structure": "a calculated one from the Alexandria database"}, "values": {"refractive_index_at_long_wavelengths": 2.35, "electronic_permittivity": 5.5, "refractive_index_at_589_nm": 2.5, "refractive_index_at_589_nm_by_polarisation": {"along a": 2.53, "along b": 2.41, "along c": 2.55}, "birefringence_at_long_wavelengths": 0.108, "birefringence_at_589_nm": 0.135, "abbe_number": 11, "onset_of_direct_absorption_at_1_per_μm_eV": 3.07, "onset_above_band_gap_eV": 0.07, "onset_of_direct_absorption_at_10_per_μm_eV": 3.49, "direct_absorption_at_589_nm_per_μm": 0, "efficiency_of_an_ideal_solar_cell_0.5_μm_thick_by_direct_absorption_percent": 3.8}, "ground_state": {"method": "r²SCAN+rVV10", "program": "dft", "energy_above_hull_meV_per_atom": 51, "magnetic_order": "none"}, "notes_on_the_results": {"notes": ["Every transition is moved up by 0.46 eV, which makes the least direct gap 3.00 eV, as in HSE06. That is also its band gap.", "The transition across r²SCAN+rVV10's least direct gap, at Γ, is allowed: its Kane energy 2|p|²/m is 3.94 eV, as a mean over polarisations (4.3 along a, 7.5 along b and 0.00 along c). That is summed over the 2 transitions within about 0.03 eV of the lowest. Another strong transition lies only 0.15 eV higher, and isn't counted.", "Some polarisation reaches 1 per μm at 3.04 eV, and at 3.17 eV all of them do, a spread of 0.13 eV. By axis, it is first reached at 3.07 eV along a, 3.04 eV along b and 3.17 eV along c.", "Up to 10 eV, the mean ε₂, smoothed by 0.1 eV, has peaks of 8.7 at 4.5 eV, 8.5 at 5.3 eV, 7.8 at 6.2 eV and 7.0 at 7.1 eV.", "Sunlight (AM1.5G) offers 1.8 mA/cm² above the band gap of 3.00 eV, of which a film 500 nm thick on a mirror, with no reflection at its front, absorbs 1.5. With only the radiative loss of a perfect absorber with that gap, a film's efficiency would be 3.8%.", "Spin–orbit coupling, which is left out, narrows the least direct gap by 0.13 eV, and may move the onsets by as much."]}, "run_times": {"this_property": ["HSE06 single point with band energies (12 atoms, 24 k-points, bands at 3 k-points): 26 s on 16 vCPUs (Intel Xeon).", "r²SCAN+rVV10 single point with independent-particle optics (12 atoms, 81 k-points, 159 bands, k·p interpolation between the k-points): 2.2 min on 4 vCPUs (Intel Xeon).", "r²SCAN+rVV10 single point with independent-particle optics (12 atoms, 81 k-points, 1 k-point for the optics, 36 empty bands): 60 s on 4 vCPUs (Intel Xeon).", "Together these used 20 vCPU-minutes."]}}